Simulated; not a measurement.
{"material": "amorphous Sb₄₉Te₂₉Se₂₂", "nominal_atomic_percent": {"Sb": 49.0, "Se": 22.0, "Te": 29.0}, "how_its_cells_were_made": "A learned potential (a NEP) cooled 6 melts of about 100 atoms (starting temperature 1200 K) at 0.7 to 2.1 K/ps, under 0.3 GPa, and another, PET-MAD, annealed them. VASP, in r²SCAN+rVV10 without spin, then relaxed each glass's atoms and volume at 0 K. The melts were cooled under a load, which was chosen to bring six trial glasses near their measured densities. So fast a quench leaves more disorder than a real glass has, and the composition may really crystallise or unmix.", "cell": "Number 6 of 6. One cell's values scatter about the glass's.", "atoms_in_the_cell": {"Sb": 50, "Se": 22, "Te": 29}, "structure": {"method": "A learned potential's quench, last relaxed in r²SCAN+rVV10 by our DFT code.", "cubic_cell_side_angstrom": 15.023, "positions_angstrom": {"Sb": [[1.39, 0.74, 6.58], [13.66, 9.13, 6.84], [2.77, 9.14, 12.06], [2.16, 14.7, 1.57], [6.69, 4.99, 1.11], [12.41, 13.77, 11.45], [6.15, 5.59, 7.21], [10.17, 3.79, 8.34], [0.97, 9.95, 5.0], [9.35, 10.64, 0.56], [9.22, 6.43, 0.77], [12.34, 14.63, 14.17], [13.96, 11.38, 8.71], [0.48, 2.71, 0.99], [4.75, 4.46, 12.53], [3.54, 0.51, 13.05], [7.01, 13.06, 5.39], [2.13, 5.96, 15.02], [1.4, 7.04, 10.45], [13.11, 13.96, 5.52], [10.6, 1.37, 2.39], [12.06, 10.93, 2.92], [9.86, 3.28, 12.66], [12.16, 7.34, 8.61], [5.32, 2.32, 3.15], [4.91, 14.56, 2.59], [6.46, 12.97, 13.75], [6.33, 8.19, 2.78], [11.95, 10.16, 11.39], [7.9, 14.27, 11.54], [12.68, 1.41, 10.36], [10.87, 6.61, 3.16], [10.34, 1.74, 6.39], [0.15, 7.47, 2.86], [0.35, 12.42, 13.27], [1.98, 3.27, 9.54], [13.54, 1.59, 6.72], [1.51, 5.88, 6.85], [8.29, 9.3, 11.8], [3.47, 11.02, 8.62], [3.78, 9.1, 1.6], [5.96, 1.16, 7.36], [13.77, 3.17, 4.29], [8.08, 14.25, 7.83], [0.01, 11.28, 2.64], [4.01, 13.86, 9.36], [5.05, 8.84, 5.32], [7.6, 6.5, 11.16], [13.67, 6.9, 13.52], [9.35, 8.03, 5.18]], "Se": [[10.76, 3.22, 4.25], [12.41, 8.43, 1.99], [10.0, 12.71, 11.21], [10.07, 5.58, 11.43], [3.41, 5.52, 9.55], [5.69, 0.33, 14.56], [10.8, 6.29, 6.67], [0.87, 13.58, 3.55], [7.15, 4.49, 13.6], [1.51, 10.87, 10.29], [12.45, 2.77, 12.62], [3.7, 13.19, 11.85], [10.17, 1.5, 9.77], [2.92, 2.79, 7.16], [14.92, 4.6, 8.46], [7.46, 2.59, 1.68], [13.2, 12.19, 14.76], [13.91, 8.42, 11.27], [10.56, 8.81, 13.08], [1.31, 8.25, 7.94], [10.63, 9.36, 9.23], [6.81, 12.81, 9.65]], "Te": [[14.06, 5.24, 1.28], [13.45, 0.99, 2.25], [1.19, 14.84, 9.23], [14.97, 0.22, 13.2], [7.6, 5.57, 4.79], [5.07, 9.4, 10.48], [3.64, 10.89, 3.94], [7.45, 1.69, 5.06], [14.16, 6.14, 5.23], [0.48, 8.62, 14.83], [4.89, 1.91, 11.01], [2.58, 12.36, 0.09], [7.32, 3.51, 8.83], [11.89, 13.28, 7.94], [3.68, 3.37, 14.96], [11.32, 10.39, 5.56], [10.63, 14.02, 4.03], [8.04, 10.41, 3.1], [4.42, 7.25, 13.95], [7.06, 9.53, 14.36], [0.7, 5.02, 12.65], [4.36, 14.12, 5.51], [0.92, 12.24, 6.84], [7.77, 7.48, 8.49], [6.72, 10.59, 6.79], [3.04, 6.74, 3.0], [8.73, 13.43, 0.4], [10.8, 4.17, 0.22], [1.61, 2.93, 3.55]]}}, "density": {"method": "The volume that VASP's r²SCAN+rVV10 gave after the learned potential's quench.", "known_error": "It was about 4% under the measured density in 32 chalcogenide glasses and films.", "g_per_cm3": 5.65}, "thermal_conductivity": {"method": "Calculated by the harmonic theory of Allen and Feldman, in r²SCAN+rVV10 without spin, by our plane-wave PAW DFT code. That relaxed the cell's atoms again at its volume, to 0.003 eV/Å, and found its force constants by perturbation theory, at 300 eV and Γ. They were interpolated to 4×4×4 wavevectors. The long-ranged forces of the Born charges are left out in this cell, where the filled and empty levels at that k-point, which may be a defect's, lie within 0.5 eV, and the levels there are smeared by 0.05 eV. A mode's diffusivity sums its couplings to the others by the heat flux, and we gave that sum's delta function a Gaussian's standard deviation of 0.28 meV, which is four spacings of the lower half of the modes. The modes have Bose–Einstein statistics, and the structure is frozen at every temperature. Anharmonicity, the long free paths of sound waves, any electrons' heat and a film's interfaces are left out.", "known_error": "It usually reads low, and it failed its check on changes. For about 35 chalcogenide glasses and films at room temperature, it gave a median of about 0.75 of the measured value, and 0.6 to 1.15 for eight in ten. Most bulk selenides read about 0.7, as did Ge₂Sb₂Te₅, the best-measured film, while one laboratory's films and two Te-rich glasses mostly read high. It followed the changes among bulk Ge–Ga–Se glasses, but among like tellurides it did worse than assuming none. Other temperatures are unchecked, and many such glasses soften or crystallise below 600 K.", "at_300_k_w_per_m_k": 0.146, "along_x_y_and_z_at_300_k_w_per_m_k": [0.141, 0.137, 0.158], "by_temperature_w_per_m_k": {"100 K": 0.136, "150 K": 0.142, "200 K": 0.144, "250 K": 0.145, "300 K": 0.146, "400 K": 0.146, "500 K": 0.146, "600 K": 0.147}}, "notes_on_the_results": {"remarks": ["1 of the 6 melts showed Bragg peaks at first, and ended amorphous only when cooled again, faster."]}, "run_times": ["r²SCAN+rVV10 relaxation, perturbation theory and Allen–Feldman sums in our DFT code (101 atoms): 3,099 s on 16 vCPUs (AMD EPYC)."]}